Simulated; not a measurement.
{"formula": "BaRuO3", "space_group": "P3m1", "property": "magnetic ground state among collinear orders", "method": {"name": "r²SCAN", "program": "dft", "known_error": "On insulators without a U in our tests, it told rightly whether a magnet has a net moment or is an antiferromagnet in 124 of 135, missed measured ordered moments by 0.4 μB on average, and gave an order to 9 of 22 that really have none. Its competing phases and elements may have used one too. Put on one zero, their energies agreed within 0.13 meV per atom in nine of ten, but about one magnetic run in fifty ended in another state."}, "notes": ["The moments are spins alone, and a site's is that within a sphere whose radius is about 0.4 of its atom's shortest bond. That holds only a third to three quarters of a 4d or 5d ion's spin.", "A label such as Ru2 counts that element's sites, in the structure's order."], "caution": "Some of these results are doubtful; see the notes after them.", "values": {"magnetic_order": "antiferromagnetic", "kind_of_order_is_decided_in_this_method": false, "net_moment_μB_per_formula_unit": 0.0, "site_moments_μB": {"Ru2": [0.67, -0.67], "Ru1": [0.62, -0.62], "O2": [0.13, -0.13]}, "list_of_orders": [{"order": "the ground state's order (spins opposed in all of the Ru1–Ru2 pairs at 2.40 Å, none at 2.68 Å and 2/3 of the Ru2–Ru2 pairs at 5.76 Å)", "energy_meV_per_magnetic_atom": -27}, {"order": "spins opposed in all of the Ru1–Ru2 pairs at 2.40 Å, none at 2.68 Å and none of the Ru2–Ru2 pairs at 5.76 Å", "energy_meV_per_magnetic_atom": -20}, {"order": "spins opposed in none of the Ru1–Ru2 pairs at 2.40 Å, none at 2.68 Å and 2/3 of the Ru2–Ru2 pairs at 5.76 Å (0.5 μB on Ru)", "energy_meV_per_magnetic_atom": -5.8}, {"order": "parallel spins", "energy_meV_per_magnetic_atom": 0}]}, "measured": ["Measured on BaRuO3 (3C cubic perovskite, Pm-3m): saturation moment per atom 0.16 μB."], "structure": {"cell": {"a": 5.76, "c": 5.094}, "sites": [["Ba", "1a", 0, 0, 0], ["Ba", "1b", "1/3", "2/3", 0.4937], ["Ru", "1c", "2/3", "1/3", 0.1703], ["Ru", "1c", "2/3", "1/3", 0.6968], ["O", "3d", 0.5068, 0.4932, 0.9312], ["O", "3d", 0.8151, 0.1849, 0.4317]], "relaxed_in": "r²SCAN", "starting_structure": "a calculated one from the Alexandria database"}, "ground_state": {"method": "r²SCAN", "program": "dft", "energy_above_hull_meV_per_atom": 27}, "notes_on_the_results": {"notes": ["By their coarse meshes of k-points, the list's energies can be several meV off.", "In a separate calculation of its elastic constants at 0 K, a strain lowered the structure's energy, so it came out mechanically unstable. These values are for it undistorted.", "The crystal lies 27 meV per atom above another structure of this formula, one from the Materials Project in space group P6_3/mmc.", "The magnetic order is undecided, since the states that were compared may fill their orbitals differently. The values are for the one that ends lowest. Spins are opposed in all of the Ru1–Ru2 pairs at 2.41 Å and in none at 2.68 Å. The spins form (011) layers 1.7 to 1.9 Å apart, two up and two down.", "This is the lowest state found from nine collinear starts. The list's distances and energies, per Ru, are from rougher runs with fewer k-points, on the structure relaxed from parallel spins. With the two compared states relaxed and with the full k-points, this state lies 27 meV per Ru below parallel spins. The list leaves out further states, from +66 up. In the list, the state at 0 is a metal.", "This order drops a symmetry axis through the Ru ions, whose partly filled d level can then take a filling of its orbitals that parallel spins may have missed. So its difference from parallel spins may not be a coupling of the spins, and the order is in doubt.", "Without a U, the gap in r²SCAN of a compound with moments on an open d shell can be several times too narrow.", "The ground state leaves out spin–orbit coupling, which is strong on Ru, and can change or remove the moments, and with them the order and any gap."]}}